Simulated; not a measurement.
{"formula": "LuGaSe2", "space_group": "R-3m", "property": "electric field gradients and quadrupole couplings", "method": {"name": "r²SCAN+rVV10", "program": "dft", "known_error": "In our tests on 74 crystals, 83 quadrupole couplings of various elements lay typically 10% from the measured ones, and within 25% four times in five, though small ones can be far off."}, "notes": ["The gradients are for atoms at rest. Vzz is the tensor's principal value of largest size. A coupling is the size of eQVzz/h, for the isotope's tabulated quadrupole moment Q (Stone, IAEA, INDC(NDS)-0833, 2021).", "Spin–orbit coupling is left out, which can move the gradients at and beside Lu. In our tests it moved some heavy elements' by next to nothing, and Bi's in Bi₂Se₃ by over half."], "caution": "The crystal's structure or ground state is in some doubt; see the notes after the results.", "values": {"sites": {"Lu": {"Vzz_1e21_V_per_m2": 0.21, "asymmetry": 0.0, "isotope": "175Lu", "quadrupole_coupling_size_MHz": 18.1, "highest_NQR_line_MHz": 3.88}, "Ga": {"Vzz_1e21_V_per_m2": -0.52, "asymmetry": 0.0, "Vzz_axis": "along c", "isotope": "69Ga", "quadrupole_coupling_size_MHz": 2.13, "highest_NQR_line_MHz": 1.07}, "Se": {"Vzz_1e21_V_per_m2": 2.82, "asymmetry": 0.0}}}, "structure": {"cell": {"a": 4.003, "c": 21.603}, "sites": [["Lu", "3a", 0, 0, 0], ["Ga", "3b", 0, 0, 0.5], ["Se", "6c", 0, 0, 0.2597]], "relaxed_in": "r²SCAN+rVV10", "starting_structure": "a calculated one from the Alexandria database"}, "ground_state": {"method": "r²SCAN+rVV10", "program": "dft", "energy_above_hull_meV_per_atom": 134, "magnetic_order": "none"}, "notes_on_the_results": {"notes": ["By Löwdin's projections, Ga's p orbital along the axis of Vzz holds 0.37 electrons, and the two across it 0.33 each on average. These counts move charge from anions to cations, so they compare only between sites with like neighbours, and to about 0.03 electron. In our tests an imbalance of under 0.2 electron followed the gradient poorly.", "The remaining notes are on the crystal's structure and ground state.", "At its size, the gap in r²SCAN+rVV10 is typically 20 to 40% too narrow, by our tests, and can be under half the real one."]}, "run_times": {"this_property": ["r²SCAN+rVV10 single point with electric field gradients (4 atoms, 400 k-points): 12 s on 4 vCPUs (Intel Xeon).", "r²SCAN+rVV10 single point (4 atoms, 400 k-points): 13 s on 4 vCPUs (Intel Xeon).", "Together these used 1.7 vCPU-minutes."]}}